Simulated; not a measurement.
{"reaction": "SiMe3(NHiPr) → SiMe3(NH2) + propene", "what": "Loss of an alkene from NHiPr in (isopropylamino)trimethylsilane, in the gas", "ligands": {"Me": "methyl", "NHiPr": "isopropylamido", "NH2": "amido"}, "about": "Each species is calculated as one uncharged molecule in vacuum, in its lowest form found, whatever its form in a real solid, liquid or vapour. Molecules are chosen to fill series, and some have never been made.", "series": ["Loss of an alkene from NHiPr in MMe3(NHiPr), in the gas", "Loss of an alkene from X in SiMe3X, in the gas", "Loss of an alkene from NHiPr in Si(NHiPr)Z3, in the gas"], "method": {"program": "The DFT code, in Gaussian basis sets, with all electrons and scalar relativity (X2C).", "structures": "Shapes, conformers and spins were searched with the learned potential OrbMol-v2. The lowest few of each spin were then relaxed in PBE0-D3(BJ), which also gave the harmonic vibrations. That used x2c-TZVPPall on C and H, and the energies' basis on other atoms.", "energies": "Single points on those structures, each with a search for lower electronic states, in x2c-TZVPPall (quadruple zeta from K on) with added diffuse functions, and with no counterpoise correction. Open shells are unrestricted, and so is a singlet where that lowers it. Each species has the spin that is lowest in ωB97M-V, which is the main method. ωB97M(2) is a double hybrid.", "CCSD(T)": "On restricted Hartree–Fock orbitals, in x2c-TZVPPall, plus MP2's change on going to x2c-QZVPPall with added diffuse functions. Hf to Hg instead have cc-pwCVTZ-PP and cc-pwCVQZ-PP, with core potentials. The valence is correlated, with any shells just under it, and the rest is frozen. It isn't extrapolated to a complete basis.", "thermal_terms": "An ideal gas at 1 bar, of rigid rotors with PBE0-D3(BJ)'s unscaled harmonic vibrations. The entropy of modes under about 100 cm⁻¹ is damped by Grimme's formula. Only one conformer counts, so entropies and free energies of floppy molecules are rough. All the methods share these terms, and the spin–orbit shift.", "charges_and_bond_orders": "Intrinsic charges and spin populations come from the DFT code's own form of intrinsic atomic orbitals, and bond orders are Wiberg–Mayer indices in similar orbitals.", "spin_orbit_coupling": "Only degenerate radicals' first-order lowering is counted, from their PBE0 orbitals, or for a free atom from the DFT code's built-in PBE atom."}, "check_against_measurements": "This kind of step is unchecked, as the check had no such case. On 16 measured enthalpies of reductive elimination (of H2, CH4, SiH4 or a halogen, mostly from groups 13 and 14), ωB97M-V is off by a mean of 11 kJ/mol (3.7%), and passes the marks that were set beforehand.", "check_of_the_search": "Of 139 random reactions that were searched again, with 2.5 times the effort and other random starts, 0 of 263 species and 2 of 32 saddles came out over 4 kJ/mol lower. The largest fall in a barrier was 41 kJ/mol (13%). The reaction enthalpies moved by a mean of 0.1 kJ/mol (0.04%). That leaves out 1 whose repeat hadn't ended.", "products_less_reactants": {"enthalpy_at_298_K_kJ_per_mol": {"ωB97M-V": 66.5, "PBE0-D3(BJ)": 76.6, "r²SCAN-D4": 67.5, "ωB97M(2)": 68.4, "CCSD(T)": 64.4}, "agreement": "The 5 values agree on its sign. They span 12 kJ/mol, or 18% of ωB97M-V's.", "its_parts_kJ_per_mol": {"ωB97M-V electronic energy": 77.3, "spin–orbit shift": 0.0, "PBE0-D3(BJ) zero-point energy": -13.4, "heating to 298 K": 2.6}, "PBE0-D3(BJ)_entropy_at_298_K_J_per_mol_K": 177, "ωB97M-V_Gibbs_energy_at_1_bar_kJ_per_mol": {"298 K": 14, "500 K": -24, "700 K": -62}, "D3(BJ)_dispersion's_part_of_PBE0's_value_kJ_per_mol": 14.5}, "barrier": {"path": "One step, in the reactant's spin, in which a hydrogen moves from the alkyl group's second carbon to the ligand's donor atom, whose bond to that group breaks. No other mechanism was searched, and one may be faster.", "search": "It's the lowest found in 24 tries with the learned potential OrbMol-v2, refined in PBE0-D3(BJ). Only the potential's own saddle, which lies close by, was followed downhill to both sides.", "check_against_measurements": "This kind of step is unchecked, as the check had no such case. A check on 9 measured activation energies (of β-hydride elimination from alkyls of B, Al and Ga, and of the decay of SiH4, Si2H6 and GeH4) missed its marks, as only 5 gave a saddle in PBE0. With ωB97M-V added for such saddles, 9 of the same cases give one, and ωB97M-V is off by a mean of 10 kJ/mol (6.3%), and most on Si2H6, whose saddle lies under its products. Its changes between like molecules are 83% off, and too few are clear for a verdict.", "from_the_separate_reactants_to_the_saddle_without_tunnelling": {"enthalpy_at_298_K_kJ_per_mol": {"ωB97M-V": 286.0, "PBE0-D3(BJ)": 280.0, "r²SCAN-D4": 276.0, "ωB97M(2)": 288.8, "CCSD(T)": 288.8}, "agreement": "The 5 values agree on its sign. They span 13 kJ/mol, or 4% of ωB97M-V's.", "its_parts_kJ_per_mol": {"ωB97M-V electronic energy": 301.6, "spin–orbit shift": 0.0, "PBE0-D3(BJ) zero-point energy": -14.7, "heating to 298 K": -0.9}, "PBE0-D3(BJ)_entropy_at_298_K_J_per_mol_K": -7, "ωB97M-V_Gibbs_energy_at_1_bar_kJ_per_mol": {"298 K": 288, "500 K": 289, "700 K": 291}, "D3(BJ)_dispersion's_part_of_PBE0's_value_kJ_per_mol": -2.7}, "saddle_in_PBE0-D3(BJ)": {"imaginary_wavenumber_cm⁻¹": 788, "breaking": [{"bond": "C–H", "length_Å": 1.777, "order": 0.26}, {"bond": "N–C", "length_Å": 1.583, "order": 0.81}], "forming": [{"bond": "N–H", "length_Å": 1.116, "order": 0.6}], "moving_hydrogen's_intrinsic_charge_e": 0.3, "centre's_intrinsic_charge_e": 1.28, "atoms_Å": "Si 0.000 0.000 0.000; C 1.502 -1.064 0.298; H 2.404 -0.447 0.325; H 1.435 -1.595 1.250; H 1.626 -1.804 -0.494; C -0.269 1.202 1.399; H 0.567 1.902 1.464; H -0.350 0.693 2.362; H -1.181 1.783 1.244; C 0.059 0.854 -1.647; H -0.866 1.404 -1.829; H 0.894 1.559 -1.677; H 0.185 0.144 -2.466; C -1.988 -3.412 -0.726; C -1.635 -2.047 -1.270; C -2.717 -1.357 -2.022; N -1.460 -1.062 -0.043; H -2.972 -3.379 -0.252; H -1.258 -3.785 -0.002; H -2.042 -4.125 -1.549; H -0.645 -2.081 -1.743; H -2.383 -0.589 -0.455; H -3.531 -2.017 -2.320; H -2.365 -0.771 -2.872; H -1.651 -1.529 0.842"}}, "rates": {"method": "Transition-state theory for this one path, with no tunnelling or recrossing. It's capped where the step or its reverse would outrun the collisions of hard spheres 5 Å across. It's the forward rate alone, in the high-pressure limit, so a small molecule at a reactor's pressure can be far slower, and a surface far faster. The rates aren't checked against measurements, and an error of 10 kJ/mol changes one 8-fold at 300 °C. The methods share their entropies, whose error can be tenfold too, and isn't in the spread.", "200 °C": {"log10_of_the_rate_per_s": {"ωB97M-V": -18.9, "PBE0-D3(BJ)": -18.3, "r²SCAN-D4": -17.8, "ωB97M(2)": -19.2, "CCSD(T)": -19.2}, "spread_across_methods_in_powers_of_ten": 1.4, "in_ωB97M-V": {"set_by": "the saddle", "ΔH_kJ_per_mol": 286, "log10_of_the_prefactor_of_exp(−ΔH/RT)_per_s": 12.6}}, "300 °C": {"log10_of_the_rate_per_s": {"ωB97M-V": -13.3, "PBE0-D3(BJ)": -12.8, "r²SCAN-D4": -12.4, "ωB97M(2)": -13.6, "CCSD(T)": -13.6}, "spread_across_methods_in_powers_of_ten": 1.2, "in_ωB97M-V": {"set_by": "the saddle", "ΔH_kJ_per_mol": 286, "log10_of_the_prefactor_of_exp(−ΔH/RT)_per_s": 12.7}}, "400 °C": {"log10_of_the_rate_per_s": {"ωB97M-V": -9.4, "PBE0-D3(BJ)": -8.9, "r²SCAN-D4": -8.6, "ωB97M(2)": -9.6, "CCSD(T)": -9.6}, "spread_across_methods_in_powers_of_ten": 1.0, "in_ωB97M-V": {"set_by": "the saddle", "ΔH_kJ_per_mol": 285, "log10_of_the_prefactor_of_exp(−ΔH/RT)_per_s": 12.7}}}, "species": [{"species": "SiMe3(NHiPr)", "name": "(isopropylamino)trimethylsilane", "formula": "C6H17NSi", "spin": "singlet", "starts_relaxed": {"by the learned potential": 32, "by DFT, until clearly higher": 3}, "in_PBE0-D3(BJ)": {"bonds_to_the_centre": [{"ligand": "Me", "count": 3, "distances_Å": {"Si–C": 1.873}, "bond_order": 0.86, "relaxed_force_constant_N_per_m": 282, "ligand's_intrinsic_charge_e": -0.31}, {"ligand": "NHiPr", "count": 1, "distances_Å": {"Si–N": 1.724}, "bond_order": 0.87, "relaxed_force_constant_N_per_m": 396, "ligand's_intrinsic_charge_e": -0.36}], "angles_degrees": {"C–Si–C": [108, 110, 111], "C–Si–N": [106, 109, 113]}, "centre's_charge_e": {"intrinsic": 1.3, "Bader": 2.94}, "dipole_moment_D": 0.44, "highest_filled_level_eV": -6.34, "orbital_gap_eV": 6.08, "zero_point_energy_kJ_per_mol": 580.8, "entropy_at_298_K_J_per_mol_K": 464, "strongest_harmonic_infrared_bands_[cm⁻¹,km/mol]": [[850, 152], [904, 129], [1204, 88], [1270, 97], [3125, 73]], "atoms_Å": "Si 0.000 0.000 0.000; C 1.558 -1.032 0.120; H 2.450 -0.402 0.110; H 1.564 -1.621 1.039; H 1.640 -1.726 -0.721; C -0.196 1.089 1.507; H 0.652 1.771 1.603; H -0.251 0.492 2.420; H -1.101 1.698 1.442; C 0.136 1.061 -1.543; H -0.732 1.716 -1.648; H 1.031 1.688 -1.518; H 0.195 0.441 -2.441; C -2.080 -3.348 -0.448; C -1.656 -2.021 -1.061; C -2.691 -1.525 -2.064; N -1.375 -1.039 -0.033; H -3.007 -3.222 0.120; H -1.315 -3.716 0.236; H -2.259 -4.105 -1.215; H -0.718 -2.190 -1.603; H -3.645 -1.342 -1.561; H -2.866 -2.258 -2.856; H -2.368 -0.590 -2.523; H -2.185 -0.789 0.512"}}, {"species": "SiMe3(NH2)", "name": "aminotrimethylsilane", "formula": "C3H11NSi", "spin": "singlet", "starts_relaxed": {"by the learned potential": 24, "by DFT, until clearly higher": 1}, "in_PBE0-D3(BJ)": {"bonds_to_the_centre": [{"ligand": "Me", "count": 3, "distances_Å": {"Si–C": 1.869}, "bond_order": 0.88, "relaxed_force_constant_N_per_m": 289, "ligand's_intrinsic_charge_e": -0.3}, {"ligand": "NH2", "count": 1, "distances_Å": {"Si–N": 1.732}, "bond_order": 0.88, "relaxed_force_constant_N_per_m": 368, "ligand's_intrinsic_charge_e": -0.38}], "angles_degrees": {"C–Si–C": [109, 112], "C–Si–N": [107, 114]}, "centre's_charge_e": {"intrinsic": 1.31, "Bader": 2.94}, "dipole_moment_D": 0.71, "highest_filled_level_eV": -6.98, "orbital_gap_eV": 6.68, "zero_point_energy_kJ_per_mol": 358.1, "entropy_at_298_K_J_per_mol_K": 376, "strongest_harmonic_infrared_bands_[cm⁻¹,km/mol]": [[397, 173], [853, 102], [903, 303], [1272, 97], [3123, 52]], "atoms_Å": "Si 0.000 0.000 0.000; C 1.824 -0.178 -0.367; H 2.360 -0.577 0.496; H 2.266 0.786 -0.629; H 1.992 -0.854 -1.210; C -0.301 1.080 1.496; H 0.221 0.689 2.372; H -1.366 1.134 1.735; H 0.047 2.100 1.318; C -0.840 0.781 -1.486; H -1.915 0.887 -1.319; H -0.703 0.169 -2.381; H -0.436 1.774 -1.696; N -0.593 -1.580 0.391; H -1.517 -1.683 0.777; H -0.386 -2.355 -0.218"}}, {"species": "propene", "name": "propene", "formula": "C3H6", "smiles": "C=CC", "spin": "singlet"}], "run_times": ["search over shapes, conformers and spins, with the learned potential OrbMol-v2, 3 runs (9 to 25 atoms): 18 to 116 s each on 4 vCPUs (AMD EPYC).", "PBE0-D3(BJ) relaxations and vibrations, in the DFT code (25 atoms): 159 s on 8 vCPUs (AMD EPYC).", "single points in four functionals, with PBE0's charges and bond orders, in the DFT code, 2 runs (25 atoms): 147 to 149 s each on 8 vCPUs (AMD EPYC).", "PBE0-D3(BJ) relaxations and vibrations, in the DFT code, 2 runs (9 to 16 atoms): 12 to 36 s each on 4 vCPUs (AMD EPYC).", "single points in four functionals, with PBE0's charges and bond orders, in the DFT code, 2 runs (9 to 16 atoms): 27 to 86 s each on 4 vCPUs (AMD EPYC).", "CCSD(T) in a triple-zeta basis, and MP2 in a quadruple-zeta one, in the DFT code, 2 runs (25 atoms): 378 to 383 s each on 32 vCPUs (AMD EPYC).", "CCSD(T) in a triple-zeta basis, and MP2 in a quadruple-zeta one, in the DFT code (16 atoms): 33 s on 16 vCPUs (AMD EPYC).", "CCSD(T) in a triple-zeta basis, and MP2 in a quadruple-zeta one, in the DFT code (9 atoms): 7 s on 8 vCPUs (AMD EPYC).", "search for the saddle point, with the learned potential OrbMol-v2 (25 atoms): 430 s on 4 vCPUs (AMD EPYC).", "PBE0-D3(BJ) saddle search and vibrations, in the DFT code (25 atoms): 129 s on 8 vCPUs (AMD EPYC)."]}